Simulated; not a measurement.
{"formula": "CaMg9Zn2", "space_group": "I4_1/amd", "property": "electric field gradients and quadrupole couplings", "method": {"name": "r²SCAN", "program": "dft", "known_error": "In our tests on 74 crystals, 83 quadrupole couplings of various elements lay typically 10% from the measured ones, and within 25% four times in five, though small ones can be far off."}, "notes": ["The gradients are for atoms at rest. Vzz is the tensor's principal value of largest size. A coupling is the size of eQVzz/h, for the isotope's tabulated quadrupole moment Q (Stone, IAEA, INDC(NDS)-0833, 2021). A site's number counts its element's sites in the structure's order."], "caution": "Some of these results are doubtful; see the notes after them.", "structure": {"origin_choice": 2, "cell": {"a": 11.966, "c": 7.55}, "sites": [["Ca", "4a", 0, 0.75, 0.125], ["Mg", "4b", 0, 0.25, 0.375], ["Mg", "32i", 0.1229, 0.0518, 0.1866], ["Zn", "8d", 0, 0, 0.5]], "relaxed_in": "r²SCAN", "starting_structure": "a calculated one from the Alexandria database"}, "values": {"sites": {"Ca": {"Vzz_1e21_V_per_m2": -0.68, "asymmetry": 0.0, "isotope": "43Ca", "quadrupole_coupling_size_MHz": 0.67, "highest_NQR_line_MHz": 0.144}, "Mg1": {"Vzz_1e21_V_per_m2": 0.13, "asymmetry": 0.0, "isotope": "25Mg", "quadrupole_coupling_size_MHz": 0.633, "highest_NQR_line_MHz": 0.19}, "Mg2": {"Vzz_1e21_V_per_m2": -0.56, "asymmetry": 0.55, "isotope": "25Mg", "quadrupole_coupling_size_MHz": 2.69, "highest_NQR_line_MHz": 0.768}, "Zn": {"Vzz_1e21_V_per_m2": -2.63, "asymmetry": 0.93, "Vzz_axis": "at right angles to c", "isotope": "67Zn", "quadrupole_coupling_size_MHz": 7.76, "highest_NQR_line_MHz": 2.08}}}, "ground_state": {"method": "r²SCAN", "program": "dft", "energy_above_hull_meV_per_atom": 11, "magnetic_order": "none"}, "notes_on_the_results": {"notes": ["At Ca, Mg1 and Mg2, a coarser mesh of k-points may change the gradient by up to a quarter, or by 0.04 × 10²¹ V/m² where it is small.", "Where the asymmetry is near 1, Vzz's sign and axis say little."]}, "run_times": {"this_property": ["r²SCAN single point with electric field gradients, 2 runs (24 atoms): 19 s (180 k-points) and 37 s (360 k-points) on 16 vCPUs (Intel Xeon)."]}}